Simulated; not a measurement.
{"series": "Ti(N(CH3)2)(Cp)* → Ti(Cp)* + N(CH3)2* (Cp is cyclopentadienyl, C5H5), on the clean faces of conductors", "what_changes": "the face", "about": "These values are gathered from the members' own records, and the series may have further members that aren't given here. A pair of members is compared in the methods that have both. The methods disagree on it if two put it in opposite orders, each by more than any stated margin, and it's otherwise too close to tell if one is within that margin. Signs are counted likewise. A percentage is null where the mean size is within the margin. Agreement between methods doesn't show that they're right.", "quantities": [{"quantity": "the reaction's energy, in eV", "methods_and_checks": ["Plane-wave PAW DFT. rev-vdW-DF2 made the structures and vibrations, from starts that learned potentials proposed, and r²SCAN+rVV10, optB88-vdW and RPBE are single points on those structures. optB88-vdW is close kin to rev-vdW-DF2, so their agreement shows little, and RPBE has no dispersion, so it binds large fragments too weakly. A star marks what is adsorbed. Each fragment is alone in its cell on a clean face, where a film that grows is crowded and rough. Energies are electronic, with no zero-point energy unless they say so. Against 9 binding energies of H, O and small molecules on Ru, Rh and Ir, derived from measurements, the mean absolute error was 0.33 eV (29% of the mean size) in rev-vdW-DF2, 0.49 (43%) in r²SCAN+rVV10, 0.33 (29%) in optB88-vdW and 0.29 (25%) in RPBE. In rev-vdW-DF2, all of them were too strong. RPBE's error is mostly that of NH₃ and two alkanes, which it binds too weakly or not at all. In rev-vdW-DF2, 7 differences between them of over 0.2 eV (0.61 on average) were 25% off, and 100% had the right sign. So rev-vdW-DF2 missed our pass mark (0.2 eV and 25%, with differences under 50% off and 85% right in sign). Trends between faces are barely tested. No measured case had a halogen, a precursor or a large ligand, or was on Mo or a compound. In all 26 whole reactions that were checked against tabulated enthalpies (of metal halides, carbonyls and RuO₄), all four methods put the way from the gaseous precursor to the film too far uphill, by a mean 1.6 to 1.9 eV a molecule (47% to 57% of the mean size). Their spread doesn't show this error, and how it's shared among the steps is unknown."], "members": [{"member": "Al₃Ti(110)", "rev-vdW-DF2": -0.03, "r²SCAN+rVV10": -0.24, "optB88-vdW": -0.03, "RPBE": -0.35}, {"member": "C49-TiSi₂(021)", "rev-vdW-DF2": -0.87, "r²SCAN+rVV10": -0.88, "optB88-vdW": -0.81, "RPBE": -0.98}, {"member": "C54-TiSi₂(111)", "rev-vdW-DF2": -0.49, "r²SCAN+rVV10": -0.52, "optB88-vdW": -0.4, "RPBE": -0.63}, {"member": "C54-TiSi₂(131)", "rev-vdW-DF2": 0.88, "r²SCAN+rVV10": 0.88, "optB88-vdW": 0.87, "RPBE": 0.56}, {"member": "TiN(100)", "rev-vdW-DF2": 1.58, "r²SCAN+rVV10": 1.46, "optB88-vdW": 1.55, "RPBE": 0.91}, {"member": "TiSi(210)", "rev-vdW-DF2": 0.77, "r²SCAN+rVV10": 0.68, "optB88-vdW": 0.82, "RPBE": 0.6}, {"member": "γ-TiAl(110)", "note": "Ti(N(CH3)2)(Cp)* has a moment, but r²SCAN+rVV10 would make the whole slab a magnet. So that method ran without spin, and its energy includes rev-vdW-DF2's change with spin, of -0.02 eV. Ti(N(CH3)2)(Cp)* has a moment in RPBE that differs from rev-vdW-DF2's by over 2 μB, so that energy may include the slab's own magnetism. Ti(Cp)* has a moment, but r²SCAN+rVV10 would make the whole slab a magnet. So that method ran without spin, and its energy includes rev-vdW-DF2's change with spin, of -0.03 eV.", "rev-vdW-DF2": 0.12, "r²SCAN+rVV10": 0.22, "optB88-vdW": 0.12, "RPBE": -0.04}], "agreement": {"margin": 0.05, "all methods but RPBE": {"on_each_member's_sign": {"agree": 6, "disagree": 0, "too_close_to_tell": 1}, "on_each_pair's_order": {"agree": 20, "disagree": 0, "too_close_to_tell": 1}}, "all methods": {"on_each_member's_sign": {"agree": 5, "disagree": 0, "too_close_to_tell": 2}, "on_each_pair's_order": {"agree": 20, "disagree": 0, "too_close_to_tell": 1}}, "r²SCAN+rVV10 against rev-vdW-DF2": {"on_each_member's_sign": {"agree": 6, "disagree": 0, "too_close_to_tell": 1}, "on_each_pair's_order": {"agree": 21, "disagree": 0}, "mean_difference": -0.0514, "mean_absolute_difference_as_percent_of_the_mean_size": 11.8, "mean_absolute_difference_in_changes_between_members_as_percent_of_their_mean_size": 11.5}, "optB88-vdW against rev-vdW-DF2": {"on_each_member's_sign": {"agree": 6, "disagree": 0, "too_close_to_tell": 1}, "on_each_pair's_order": {"agree": 20, "disagree": 0, "too_close_to_tell": 1}, "mean_difference": 0.0229, "mean_absolute_difference_as_percent_of_the_mean_size": 5.1, "mean_absolute_difference_in_changes_between_members_as_percent_of_their_mean_size": 5.1}, "RPBE against rev-vdW-DF2": {"on_each_member's_sign": {"agree": 5, "disagree": 0, "too_close_to_tell": 2}, "on_each_pair's_order": {"agree": 20, "disagree": 0, "too_close_to_tell": 1}, "mean_difference": -0.27, "mean_absolute_difference_as_percent_of_the_mean_size": 39.9, "mean_absolute_difference_in_changes_between_members_as_percent_of_their_mean_size": 20.2}}}, {"quantity": "the barrier, as the rise from the reactants to the highest of them, the top and the products, in eV", "methods_and_checks": ["Plane-wave PAW DFT. rev-vdW-DF2 made the structures and vibrations, from starts that learned potentials proposed, and r²SCAN+rVV10, optB88-vdW and RPBE are single points on those structures. optB88-vdW is close kin to rev-vdW-DF2, so their agreement shows little, and RPBE has no dispersion, so it binds large fragments too weakly. A star marks what is adsorbed. Each fragment is alone in its cell on a clean face, where a film that grows is crowded and rough. Energies are electronic, with no zero-point energy unless they say so. Against 15 barriers of small molecules on Ru, Rh, Ir and NiAl, derived from measurements (three are those of functionals that match molecular beams, one of them RPBE), the mean absolute error was 0.41 eV (46% of the mean size) in rev-vdW-DF2, 0.50 (55%) in r²SCAN+rVV10, 0.35 (39%) in optB88-vdW and 0.16 (18%) in RPBE. On average rev-vdW-DF2 put the 7 from the gas 0.56 eV (77%) too low, the 5 splittings on the surface 0.29 eV (31%) too low and the 3 recombinations 0.28 eV (22%) too high. In rev-vdW-DF2, 29 differences between them of over 0.2 eV (0.87 on average) were 58% off, and 86% had the right sign. So rev-vdW-DF2 missed our pass mark (0.2 eV and 25%, with differences under 50% off and 85% right in sign). RPBE met it. Trends between faces are barely tested. No measured case had a halogen, a precursor or a large ligand, or was on Mo or a silicide. In all 26 whole reactions that were checked against tabulated enthalpies (of metal halides, carbonyls and RuO₄), all four methods put the way from the gaseous precursor to the film too far uphill, by a mean 1.6 to 1.9 eV a molecule (47% to 57% of the mean size). Their spread doesn't show this error, and how it's shared among the steps is unknown."], "members": [{"member": "Al₃Ti(110)", "note": "The top had the program's warning on its electronic state: unconfirmed state.", "rev-vdW-DF2": 0.88, "r²SCAN+rVV10": 0.81, "optB88-vdW": 0.88, "RPBE": 0.7}, {"member": "C49-TiSi₂(021)", "note": "In DFT a rough band between a minimum of the reactants and one of the products showed no saddle above both, so the top is the highest minimum on it.", "rev-vdW-DF2": 0.2, "r²SCAN+rVV10": 0.1, "optB88-vdW": 0.17, "RPBE": 0.0}, {"member": "C54-TiSi₂(111)", "rev-vdW-DF2": 0.46, "r²SCAN+rVV10": 0.47, "optB88-vdW": 0.49, "RPBE": 0.24}, {"member": "C54-TiSi₂(131)", "rev-vdW-DF2": 1.36, "r²SCAN+rVV10": 1.46, "optB88-vdW": 1.36, "RPBE": 1.18}, {"member": "TiN(100)", "note": "On a rigid slab the saddle has no imaginary mode, so its lowest one is left out of the rates.", "rev-vdW-DF2": 1.81, "r²SCAN+rVV10": 1.76, "optB88-vdW": 1.77, "RPBE": 1.51}, {"member": "TiSi(210)", "rev-vdW-DF2": 1.13, "r²SCAN+rVV10": 1.09, "optB88-vdW": 1.06, "RPBE": 0.81}, {"member": "γ-TiAl(110)", "note": "Ti(N(CH3)2)(Cp)* has a moment, but r²SCAN+rVV10 would make the whole slab a magnet. So that method ran without spin, and its energy includes rev-vdW-DF2's change with spin, of -0.02 eV. Ti(N(CH3)2)(Cp)* has a moment in RPBE that differs from rev-vdW-DF2's by over 2 μB, so that energy may include the slab's own magnetism. Ti(Cp)* has a moment, but r²SCAN+rVV10 would make the whole slab a magnet. So that method ran without spin, and its energy includes rev-vdW-DF2's change with spin, of -0.03 eV. The top has a moment, but r²SCAN+rVV10 would make the whole slab a magnet. So that method ran without spin, and its energy includes rev-vdW-DF2's change with spin, of -0.00 eV. The top has a moment in RPBE that differs from rev-vdW-DF2's by over 2 μB, so that energy may include the slab's own magnetism.", "rev-vdW-DF2": 0.97, "r²SCAN+rVV10": 1.08, "optB88-vdW": 0.97, "RPBE": 0.92}], "agreement": {"margin": 0.05, "all methods but RPBE": {"on_each_member's_sign": {"agree": 7, "disagree": 0}, "on_each_pair's_order": {"agree": 20, "disagree": 0, "too_close_to_tell": 1}}, "all methods": {"on_each_member's_sign": {"agree": 6, "disagree": 0, "too_close_to_tell": 1}, "on_each_pair's_order": {"agree": 20, "disagree": 1}}, "r²SCAN+rVV10 against rev-vdW-DF2": {"on_each_member's_sign": {"agree": 7, "disagree": 0}, "on_each_pair's_order": {"agree": 20, "disagree": 0, "too_close_to_tell": 1}, "mean_difference": -0.00571, "mean_absolute_difference_as_percent_of_the_mean_size": 7.0, "mean_absolute_difference_in_changes_between_members_as_percent_of_their_mean_size": 15.0}, "optB88-vdW against rev-vdW-DF2": {"on_each_member's_sign": {"agree": 7, "disagree": 0}, "on_each_pair's_order": {"agree": 21, "disagree": 0}, "mean_difference": -0.0157, "mean_absolute_difference_as_percent_of_the_mean_size": 2.5, "mean_absolute_difference_in_changes_between_members_as_percent_of_their_mean_size": 6.0}, "RPBE against rev-vdW-DF2": {"on_each_member's_sign": {"agree": 6, "disagree": 0, "too_close_to_tell": 1}, "on_each_pair's_order": {"agree": 20, "disagree": 1}, "mean_difference": -0.207, "mean_absolute_difference_as_percent_of_the_mean_size": 21.3, "mean_absolute_difference_in_changes_between_members_as_percent_of_their_mean_size": 15.8}}}]}